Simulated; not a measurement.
{"formula": "K3Mn2USe6", "space_group": "C2/m", "property": "Bader charges", "method": {"name": "r²SCAN+rVV10, with Bader's analysis of the density", "program": "our DFT code", "known_error": "In our tests on over 100 crystals, our DFT code's and VASP's mean charges of an element differed by 0.01 e in the median, and by about 0.3 e at most, in perchlorates, where our DFT code's match a calculation with all the electrons."}, "notes": ["A Bader charge is not an oxidation state: in a salt it's usually smaller, and in an alloy it also counts how the atoms share the space.", "Our own script averages the atoms' charges, and gives any maximum of the density on a bond between two like atoms of a non-metal or metalloid to those atoms.", "The values leave out spin–orbit coupling.", "The remaining notes are on the crystal's structure and ground state.", "A partly filled 5f shell has several states in r²SCAN, and a calculation can end in one that is up to 0.1 eV per atom above the lowest, with another gap and another ranking of the magnetic orders.", "The ground state's moments on uranium are the spins alone, without the orbital moments that spin–orbit coupling brings. The real moments on uranium, and their order, may be quite different, or they may vanish.", "r²SCAN puts the filled 5f levels of uranium too high and the empty ones too low, so the real gap may be much wider than r²SCAN's.", "r²SCAN+rVV10 can choose the wrong magnetic order, or give one to a crystal that really has none."], "caution": "The crystal's structure or ground state is in some doubt; see the notes after the results.", "values": {"mean_charges_e": {"K": 0.79, "Mn": 1.21, "U": 2.03, "Se": -1.13}, "mean_basin_volumes_Å3": {"K": 21.0, "Mn": 13.0, "U": 19.7, "Se": 34.4}}, "structure": {"cell": {"a": 6.942, "b": 12.024, "c": 7.896, "beta": 107.03}, "sites": [["K", "2a", 0, 0, 0], ["K", "4g", 0, 0.3326, 0], ["Mn", "4h", 0, 0.1665, 0.5], ["U", "2d", 0, 0.5, 0.5], ["Se", "4i", 0.2305, 0, 0.6989], ["Se", "8j", 0.2342, 0.332, 0.6988]], "relaxed_in": "r²SCAN+rVV10", "starting_structure": "a calculated one from the Alexandria database"}, "ground_state": {"method": "r²SCAN+rVV10", "program": "our DFT code", "energy_above_hull_meV_per_atom": 18, "magnetic_order": "ferromagnetic", "kind_of_order_is_decided_in_this_method": false}, "notes_on_the_results": {"notes": ["The remaining notes are on the crystal's structure and ground state.", "The magnetic order is undecided, since the lowest states are too close to rank with confidence.", "The gap depends on the order: in r²SCAN+rVV10 and on the same k-points, another state, with opposed spins and no net moment, has a gap that is 0.15 eV wider."]}, "run_times": {"this_property": ["Our DFT code, r²SCAN+rVV10 single point with Bader charges (12 atoms, 162 k-points, spin-polarised): 51 s on 16 vCPUs (Intel Xeon)."]}}